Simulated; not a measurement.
{"formula": "SrBiF5", "space_group": "C2/c", "property": "electronic permittivity and Born charges", "method": {"name": "HSE06 perturbation theory, with the ions held, on the structure from r²SCAN", "program": "dft", "known_error": "In our tests of HSE06 on 19 crystals without moments, the electronic permittivity was typically 2% from the measured one, and at worst 35% too low."}, "notes": ["The indices and the reflectance, at normal incidence, hold well below the gap and above the vibrations, and the polarisability is by Clausius and Mossotti's relation. A single permittivity is a mean over directions, and the single index and the reflectance follow from the mean electronic permittivity. The principal indices are listed lowest first, and the birefringence is their spread.", "Tensors have x along a and y in the plane of a and b, and a Born tensor is that of the atom at its site's listed position, with a row for each direction of the field. An element's sites are numbered in the structure's order.", "The values leave out spin–orbit coupling.", "The remaining notes are on the crystal's structure and ground state.", "Without spin–orbit coupling, the gap in r²SCAN of a compound of Pb, Bi or Po can be far wider than the real one, as it is in PbTe and Bi₂Te₃.", "With spin–orbit coupling a gap in r²SCAN is usually too narrow, so it needn't be nearer the real one than the gap without."], "caution": "Some of these results are doubtful; see the notes after them.", "structure": {"cell": {"a": 4.363, "b": 16.026, "c": 5.783, "beta": 92.67}, "sites": [["Sr", "4e", 0, 0.179, 0.25], ["Bi", "4e", 0, 0.4225, 0.25], ["F", "4e", 0, 0.8689, 0.25], ["F", "8f", 0.0069, 0.3076, 0.9949], ["F", "8f", 0.2439, 0.4582, 0.6082]], "relaxed_in": "r²SCAN", "starting_structure": "a calculated one, made by putting other elements into a structure from the Materials Project or the Crystallography Open Database and relaxing it with the learned potential PET-OMat"}, "values": {"electronic_permittivity": 2.73, "refractive_index": 1.65, "principal_refractive_indices": [1.64, 1.652, 1.663], "birefringence": 0.022, "reflectance_below_the_gap": 0.06, "electronic_polarisability_Å3_per_formula_unit": 8.81, "electronic_permittivity_tensor": [[2.73, 0, 0.04], [0, 2.73, 0], [0.04, 0, 2.72]], "born_charges_e": [{"site": "Sr", "mean": 2.6, "tensor": [[2.54, 0, 0.11], [0, 2.77, 0], [0.1, 0, 2.5]]}, {"site": "Bi", "mean": 4.42, "tensor": [[4.4, 0, 0.24], [0, 4.44, 0], [0.26, 0, 4.42]]}, {"site": "F1", "mean": -1.49, "tensor": [[-2.78, 0, -0.01], [0, -0.88, 0], [0.09, 0, -0.8]]}, {"site": "F2", "mean": -1.37, "tensor": [[-1.06, 0.03, 0.02], [0.03, -1.68, -0.35], [-0.01, -0.42, -1.36]]}, {"site": "F3", "mean": -1.4, "tensor": [[-1.02, 0.46, -0.19], [0.33, -1.49, -0.48], [-0.22, -0.59, -1.7]]}]}, "ground_state": {"method": "r²SCAN", "program": "dft", "energy_above_hull_meV_per_atom": 21, "magnetic_order": "none"}, "notes_on_the_results": {"notes": ["The structure's stability wasn't tested in HSE06. In r²SCAN a vibration at Γ is imaginary, at 29i cm⁻¹."]}, "run_times": {"this_property": ["HSE06 single point (14 atoms, 15 k-points): 12 s on 16 vCPUs (AMD EPYC).", "HSE06 DFPT permittivity and Born charges with their ground state (14 atoms, 15 k-points, further k-points of its own for the field's response): 45 s on 16 vCPUs (AMD EPYC).", "Together these used 15 vCPU-minutes."]}}